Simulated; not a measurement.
{"material": "A free film of polar orthorhombic (Pca2₁) Hf0.5Zr0.5O2 with (111) faces, 3 layers of cations thick, at its crystal's own lattice, with 4 × (H2O taken up) on each face of the cell, with 1 × (H⁺ taken off on the polarisation's positive face and H⁺ added on its negative one) in the cell", "series": ["A free film of polar orthorhombic (Pca2₁) Hf0.5Zr0.5O2 with (111) faces, at its crystal's own lattice, with 4 × (H2O taken up) on each face of the cell, with 1 × (H⁺ taken off on the polarisation's positive face and H⁺ added on its negative one) in the cell. What changes is the thickness.", "A free film of a compound in the phase polar orthorhombic (Pca2₁) with (111) faces, 3 layers of cations thick, at its crystal's own lattice, with 4 × (H2O taken up) on each face of the cell, with 1 × (H⁺ taken off on the polarisation's positive face and H⁺ added on its negative one) in the cell. What changes is the compound.", "A free film of polar orthorhombic (Pca2₁) Hf0.5Zr0.5O2 with (111) faces, 3 layers of cations thick, at its crystal's own lattice, with 4 × (H2O taken up) on each face of the cell. What changes is what cancels the polarisation's bound charge."], "method": "Plane-wave PAW DFT in VASP 6.6.1, with static nuclei and a 600 eV cutoff, on a neutral periodic film of Zr6Hf6O32H16 with 14 Å of vacuum and a dipole correction. It was cut from the crystal's r²SCAN+rVV10 structure (indexed on a cell of 5.248, 5.039 and 5.061 Å at 90.0°, 90.2° and 90.0°), with a face of 7.142 × 7.275 Å at 60.9°. Hf and Zr fill alternate planes, which cross the film. Energies are on a 1×2 k-mesh that is shifted off Γ. Levels are on a 2×2 one with Γ, which can miss a band's edge, and so are HSE06's energies, as differences from r²SCAN+rVV10's. One-shot HSE06 is HSE06's energy and levels on r²SCAN+rVV10's orbitals, without self-consistency. There is no vibrational energy, substrate or electrode. The learned potential PET-MAD, with an electrostatic term of ours, relaxed 1568 arrangements of a face on 1 cut of the crystal, with the inside held, and then 48 whole films. It also relaxed 11 starts made from the forms that like films take at another thickness or strain, in a smaller cell or in a like compound, or from its own with Hf and Zr exchanged. This film comes from such a start. With steps from PET-MAD, r²SCAN+rVV10 relaxed 7 structures, and this is the lowest that keeps the phase. The others ended +0.06, +0.13, +0.13, +0.14, +0.16 and +0.17 eV from it. No larger cell was searched, and no other phase unless this film or a like one fell into it. Every atom was free, with no symmetry. The other functionals' values are single points on that structure and on its crystal's. By our own marks, a film keeps its phase if at most a twentieth of its middle layers' bonds break, as few are new, and as vectors they lie within 0.35 Å of the crystal's on average. A bond that moves by over 1.2 Å counts as broken.", "known_errors": ["We have no measured energy for this sort of ending.", "The crystals' ionisation energies in HSE06, one-shot or self-consistent, against 9 from photoemission on oxides and GaN: 7% off on average (our mark is 10%), and 3 are too large in size; the changes between them are 71% off (mark 50%), and 24 of 27 go the right way. This missed our marks.", "A search with twice the effort, from another seed, found a lower form, by over 0.02 J/m², in 3 of 34 films with an ending or moved ions that keep their phase. The largest gain was 0.09 J/m², or 8% of their mean surface energy.", "The records give the forms so found, but a film with no such start may have missed as much.", "With hydrogen on the faces, the levels depend on which of several nearly tied arrangements is lowest. In 33 of our first 94 watered films with several forms, those within 0.1 eV of each other differed by over 0.5 eV in the vacuum's step, and by up to 1.9 eV, or 30% of an ionisation energy.", "In PBEsol, Quantum ESPRESSO's energies for each area differ from VASP's by 1.1% on average, in 82 of our bare films.", "On average over the 306 of our bare Hf0.5Zr0.5O2 films that had both, one-shot HSE06 differs from self-consistent HSE06 by 0.2% in the energy for each area, +0.05 eV (+0.6%) in the ionisation energy and +0.13 eV (+2.4%) in the gap."], "doubts": ["Some of these results are doubtful; see the notes after them."], "thickness_at_the_crystal's_density_nm": 0.88, "r²SCAN+rVV10_phase": "Of the 53 bonds that its middle has as cut, it has broken 0, and it has made 0 new. As vectors they lie 0.09 Å from the crystal's. The coordination there is 6.7. So it keeps its phase.", "energies": {"about": "The film's energy over that of its crystal and the gases, for the area of its two faces, so it's their mean. The cell takes up 8 H2O, as free molecules at 0 K.", "surface_energy_J_per_m2": {"r²SCAN+rVV10": -0.305, "r²SCAN": -0.335, "PBEsol": -0.412, "LDA": -0.735, "one-shot HSE06": -0.2, "HSE06": -0.207}, "the_compound's_usual_phase": "monoclinic (P2₁/c)", "the_film's_energy_over_that_phase's_crystal_and_the_gases_meV_per_cation": {"r²SCAN+rVV10": -105.3, "r²SCAN": -103.8, "PBEsol": -139.3, "LDA": -303.6, "one-shot HSE06": -28.1, "HSE06": -31.2}, "its_own_crystal's_part_of_that_meV_per_cation": {"r²SCAN+rVV10": 38.7, "r²SCAN": 54.6, "PBEsol": 55.2, "LDA": 43.3, "one-shot HSE06": 66.1, "HSE06": 66.5}, "coverage": "8.81 × (H2O taken up) per nm²", "energy_of_the_change_from_the_bare_film_eV": {"for": "the whole cell", "r²SCAN+rVV10": -10.753, "r²SCAN": -9.57, "PBEsol": -9.607, "LDA": -12.755, "one-shot HSE06": -8.141, "HSE06": -8.164, "methods_agree_on_the_sign": "yes"}}, "r²SCAN+rVV10_stress": {"about": "The film's stress beyond its crystal's, as the mean of its two faces. It's positive where a face would shrink, and x is along the cell's first axis.", "surface_stress_N_per_m": {"xx": 0.78, "yy": 0.87, "xy": -0.02}}, "r²SCAN+rVV10_polarisation": {"the_crystal's_bound_charge_by_formal_charges": "0.87 e on each face of the cell (31 μC/cm²), positive on the bottom", "opposite_charge_of_the_moved_ions_e": 1, "cations'_mean_shift_against_the_anions_along_x_y_and_the_normal_A": {"in_the_crystal": [0.204, -0.127, -0.16], "in_the_film's_middle": [0.199, -0.117, -0.176]}, "about_that_shift": "The film's is the crystal's, plus the mean change in each middle cation's offset from the centre of the 8 anions that are its nearest in the unstrained crystal. ", "that_shift_in_the_middle_along_the_crystal's_as_percent_of_it": 100}, "levels_eV": {"the_top's_vacuum_over_the_bottom's": {"r²SCAN+rVV10": -0.89, "r²SCAN": -0.89, "PBEsol": -0.85, "LDA": -0.85, "HSE06": -0.95}, "about_the_edges": "Against the vacuum beside each face. The film's own edges are its last filled and first empty levels, wherever in the film they lie. The crystal's edges are those of the bulk, placed by the mean potential at the middle layers' cations, so they leave out surface states and confinement.", "the_film's_own_edges": {"r²SCAN+rVV10": {"top": {"ionisation_energy": 5.31, "electron_affinity": 0.68}, "bottom": {"ionisation_energy": 6.21, "electron_affinity": 1.58}, "gap": 4.63}, "one-shot HSE06": {"top": {"ionisation_energy": 6.1, "electron_affinity": 0.49}, "bottom": {"ionisation_energy": 6.99, "electron_affinity": 1.38}, "gap": 5.61}, "HSE06": {"top": {"ionisation_energy": 6.03, "electron_affinity": 0.59}, "bottom": {"ionisation_energy": 6.98, "electron_affinity": 1.54}, "gap": 5.44}}, "the_crystal's_edges": {"r²SCAN+rVV10": {"top": {"ionisation_energy": 5.33, "electron_affinity": 0.78}, "bottom": {"ionisation_energy": 6.23, "electron_affinity": 1.68}, "gap": 4.55}, "one-shot HSE06": {"top": {"ionisation_energy": 6.08, "electron_affinity": 0.3}, "bottom": {"ionisation_energy": 6.98, "electron_affinity": 1.2}, "gap": 5.78}, "HSE06": {"top": {"ionisation_energy": 6.04, "electron_affinity": 0.36}, "bottom": {"ionisation_energy": 6.99, "electron_affinity": 1.3}, "gap": 5.69}}, "change_in_the_crystal's_ionisation_energy_from_the_bare_film_as_the_faces'_mean": {"r²SCAN+rVV10": -1.59, "one-shot HSE06": -1.59, "HSE06": -1.57, "methods_agree_on_the_sign": "yes"}}, "r²SCAN+rVV10_structure": {"about": "Coordinations are Hoppe's effective ones, with their weighted bond lengths. An anion's charge is Bader's, with its hydrogens'. A face's anions are those down to 1.2 Å under its outer layer of cations.", "space_group_within_0.05_A": "P1", "its_cut_leaves_two_like_faces": false, "the_crystal": {"coordination": 6.8, "bond_A": 2.139, "bader_charge_e": 2.67, "anions": ["4 O on 3 cations at 2.11 Å, -1.33 e", "4 O on 4 cations at 2.18 Å, -1.35 e"]}, "layers_of_cations_from_the_top": {"coordination": [6.7, 6.7, 6.8], "bond_A": [2.14, 2.137, 2.147], "bader_charge_e": [2.67, 2.67, 2.67]}, "spacings_between_them_A": [2.939, 2.951], "their_changes_from_the_crystal's_percent": [-0.3, 0.1], "each_face's_anions_and_any_foreign_ones_inside": {"top": ["4 O on 3 cations at 2.12 Å, -1.32 e", "2 O on 4 cations at 2.18 Å, -1.34 e", "1 OH on 1 cation at 2.18 Å, -0.69 e", "2 OH on 2 cations at 2.21 Å, -0.70 e", "1 OH2 on 0 cations, -0.02 e", "2 OH2 on 1 cation at 2.32 Å, +0.01 e"], "bottom": ["4 O on 3 cations at 2.13 Å, -1.32 e", "2 O on 4 cations at 2.18 Å, -1.34 e", "2 OH on 1 cation at 2.11 Å, -0.68 e", "1 OH on 2 cations at 2.20 Å, -0.70 e", "2 OH2 on 1 cation at 2.30 Å, -0.01 e"]}, "cell_A": [[7.142, 0.0, 0.0], [3.541, 6.355, 0.0], [0.0, 0.0, 27.2]], "fractional_positions": {"H": "0.0314 0.7822 0.7430; 0.9332 0.7989 0.6886; 0.2572 0.5177 0.6861; 0.1490 0.9135 0.6762; 0.4901 0.4105 0.6664; 0.6241 0.9571 0.6653; 0.1345 0.1243 0.6510; 0.6342 0.6928 0.6422; 0.9820 0.4833 0.6391; 0.0522 0.0797 0.2903; 0.6043 0.4474 0.2857; 0.8482 0.5082 0.2790; 0.4408 0.7729 0.2785; 0.0638 0.5246 0.2766; 0.5466 0.2791 0.2645; 0.0197 0.8039 0.2570", "O": "0.0713 0.7603 0.7089; 0.3675 0.3878 0.6702; 0.7601 0.8431 0.6544; 0.2162 0.9699 0.6535; 0.5766 0.6159 0.6236; 0.0430 0.3579 0.6189; 0.6428 0.2272 0.6013; 0.1243 0.6889 0.5973; 0.4494 0.0246 0.5827; 0.0001 0.0579 0.5585; 0.4569 0.5408 0.5431; 0.8214 0.6413 0.5428; 0.2389 0.3245 0.5160; 0.7237 0.0196 0.5036; 0.3095 0.9072 0.4984; 0.7947 0.3604 0.4916; 0.1228 0.7051 0.4748; 0.6529 0.7303 0.4474; 0.1168 0.2324 0.4381; 0.4975 0.3151 0.4342; 0.9141 0.0049 0.4047; 0.3644 0.7191 0.3930; 0.9732 0.5921 0.3915; 0.4510 0.0420 0.3864; 0.7762 0.3945 0.3673; 0.3160 0.4011 0.3424; 0.7733 0.9040 0.3301; 0.1298 0.0257 0.3206; 0.5641 0.6696 0.2962; 0.0015 0.4286 0.2863; 0.6568 0.2885 0.2830; 0.1376 0.6892 0.2737", "Hf": "0.3244 0.3617 0.5841; 0.3129 0.8363 0.5771; 0.9872 0.0378 0.4734; 0.9700 0.5336 0.4725; 0.6487 0.7258 0.3661; 0.6382 0.2004 0.3625", "Zr": "0.8038 0.9059 0.5780; 0.7854 0.3849 0.5690; 0.4546 0.0714 0.4658; 0.4614 0.5840 0.4644; 0.1244 0.2750 0.3628; 0.1138 0.7434 0.3507"}}, "notes_on_the_results": {"doubts": ["Some of its molecules are on no cation, and can turn at little cost, so its levels and the vacuum's step are those of just one of many nearly tied arrangements."]}, "run_times": ["a crystal's r²SCAN+rVV10 relaxation in VASP, with steps from PET-MAD, 2 runs (12 atoms): 255 to 281 s each on 16 vCPUs (AMD EPYC, Intel Xeon).", "a search of the faces with the learned potential PET-MAD, 5 runs (36 to 60 atoms): 219 to 2,526 s each on 16 vCPUs (AMD EPYC).", "a film's r²SCAN+rVV10 relaxation in VASP, with steps from PET-MAD, 10 runs (36 to 60 atoms): 451 to 1,093 s each on 16 vCPUs (AMD EPYC, Intel Xeon).", "relaxations with the learned potential PET-MAD, 4 runs (36 to 60 atoms): 25 to 67 s each on 8 vCPUs (AMD EPYC, Intel Xeon).", "a film's single points in VASP, in r²SCAN+rVV10, r²SCAN, PBEsol and the LDA, with Bader's charges by critic2, 2 runs (36 to 60 atoms): 373 to 875 s each on 16 vCPUs (AMD EPYC, Intel Xeon).", "a film's one-shot HSE06 single point in VASP, after one in r²SCAN+rVV10, 2 runs (36 to 60 atoms): 565 to 688 s each on 16 vCPUs (AMD EPYC).", "a film's HSE06 single point in VASP, after one in r²SCAN+rVV10, 2 runs (36 to 60 atoms): 2,191 to 3,769 s each on 32 vCPUs (AMD EPYC, Intel Xeon).", "a crystal's single points in VASP, in r²SCAN+rVV10, r²SCAN, PBEsol and the LDA, with Bader's charges by critic2 (12 atoms): 248 s on 8 vCPUs (AMD EPYC).", "a crystal's one-shot HSE06 single point in VASP, after one in r²SCAN+rVV10, 3 runs (12 atoms): 174 to 248 s each on 8 vCPUs (AMD EPYC).", "a crystal's HSE06 single point in VASP, after one in r²SCAN+rVV10, 3 runs (12 atoms): 929 to 1,592 s each on 32 vCPUs (AMD EPYC).", "a crystal's single points in VASP, in r²SCAN+rVV10, r²SCAN, PBEsol and the LDA, with Bader's charges by critic2, 2 runs (12 atoms): 169 to 322 s each on 16 vCPUs (AMD EPYC).", "a molecule's r²SCAN+rVV10 relaxation in VASP, and its single points in the other functionals (3 atoms): 457 s on 16 vCPUs (AMD EPYC)."]}